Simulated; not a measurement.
{"formula": "Ba(OH)2·H2O", "space_group": "Pmc2_1", "property": "band gap", "method": {"name": "HSE06, without phonons or spin–orbit coupling, but for the values that name the coupling", "program": "dft"}, "notes": ["The remaining notes are on the crystal's structure and ground state.", "A crystal with this formula and space group has been made, but this one began from another, predicted structure, and needn't have the same arrangement of atoms."], "values": {"band_gap_eV": 6.13, "gap_type": "direct", "valence_top_at": "Γ", "conduction_bottom_at": "Γ", "least_direct_gap_eV": 6.13, "band_gap_with_spin_orbit_eV": 6.13}, "structure": {"cell": {"a": 3.974, "b": 6.872, "c": 5.82}, "sites": [["Ba", "2a", 0, 0.1813, 0], ["O", "2a", 0, 0.2771, 0.5017], ["O", "2b", 0.5, 0.0128, 0.7416], ["O", "2b", 0.5, 0.4727, 0.9461], ["H", "2b", 0.5, 0.0965, 0.6082], ["H", "2b", 0.5, 0.4788, 0.7795], ["H", "4c", 0.1992, 0.3662, 0.4844]], "relaxed_in": "r²SCAN+rVV10", "starting_structure": "a calculated one from the Alexandria database"}, "ground_state": {"method": "r²SCAN+rVV10", "program": "dft", "energy_above_hull_meV_per_atom": 2, "band_gap_eV": 4.91, "magnetic_order": "none"}, "notes_on_the_results": {"notes": ["Spin–orbit coupling doesn't change the gap in r²SCAN on this structure, and so is taken not to change HSE06's."], "on_the_method": {"known_error": "In our tests on 19 crystals other than halides to which it gave over 6 eV, HSE06 missed the measured gap, mostly an edge of absorption, by 0.65 eV on average, and was usually too narrow."}}, "run_times": {"this_property": ["HSE06 single point with band energies (16 atoms, 32 k-points, bands at 1 k-point): 12 s on 16 vCPUs (Intel Xeon).", "r²SCAN single point, 2 runs (16 atoms): 11 s (60 k-points) and 23 s (224 k-points) on 4 vCPUs (Intel Xeon).", "r²SCAN single point with band energies (16 atoms, 60 k-points, bands at 87 k-points): 10 s on 16 vCPUs (Intel Xeon).", "r²SCAN single point with band energies (16 atoms, 60 k-points, bands at 4 k-points): 10 s on 4 vCPUs (Intel Xeon).", "r²SCAN+SOC single point with band energies (16 atoms, 60 k-points, with a search for the band edges over many further k-points): 30 s on 16 vCPUs (Intel Xeon).", "Together these used 17 vCPU-minutes.", "Of these, the runs added for a study of the band edges with spin–orbit coupling (methods run: r²SCAN, r²SCAN+SOC) used 14 vCPU-minutes.", "A calculation may also rest on runs that weren't added for it."]}}